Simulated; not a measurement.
{"formula": "PbZrO3", "space_group": "I4/mcm", "property": "orbital make-up of the electronic states", "method": {"name": "r²SCAN, with Löwdin's projections of the states", "program": "our DFT code", "known_error": "In our tests on 61 crystals, our DFT code and VASP agreed within 0.05 eV on a centre and 1 point on a share nine times in ten, but another choice of orbitals often changes a share by 10 to 60% of itself, and typically moves a centre by 0.1 eV, or by 0.3 for an early metal's d and 0.7 for a metal's p."}, "notes": ["Our DFT code projects the states on free atoms' orbitals, made orthogonal by Löwdin's method, and our own script averages over energy, so counts and shares are approximate.", "A shell's centre is the mean energy of the middle 80% of its filled states, over all its element's atoms, and its marks are the means around their 10% and 90% points. Its count includes its share of the bonds, so a formally empty shell has one too.", "What a shell has below the lowest energy that is counted, as in the 2s bands of N, O and F, is left out, so its count can be short.", "Energies are from the valence-band top, and states are counted down to −12 eV, or −17 for Pb 6s. A shell may have gaps between its marks, so its centre is a mean and needn't be a level. Weight in a distant band can pull a mark far out, and the centre too.", "The shares of the highest filled and the lowest empty state are means over any states that are degenerate with them. Those within 0.3 eV can differ, since a flatter band nearby can outweigh that state.", "The rest of the states lies in shells that aren't named, such as most elements' outer s, or in no orbital, as between the atoms. Most metals' empty p shells aren't projected on, so their neighbours' counts and shares take in part of that weight.", "These states are calculated without spin–orbit coupling, which would split Pb 6p.", "The remaining notes are on the crystal's structure and ground state.", "The gap in r²SCAN is typically 20 to 30% too narrow, by our tests.", "With spin–orbit coupling a gap in r²SCAN is usually too narrow, so it needn't be nearer the real one than the gap without."], "caution": "The crystal's structure or ground state is in some doubt; see the notes after the results.", "structure": {"cell": {"a": 5.807, "c": 8.388}, "sites": [["Pb", "4b", 0, 0.5, 0.25], ["Zr", "4c", 0, 0, 0], ["O", "4a", 0, 0, 0.25], ["O", "8h", 0.1956, 0.6956, 0]], "relaxed_in": "r²SCAN", "starting_structure": "a calculated one from the Open Quantum Materials Database"}, "values": {"filled_shells": {"Pb 6s": {"electrons_per_atom": 1.9, "centre_eV": -5.93, "lower_mark_eV": -7.5, "upper_mark_eV": -0.9}, "Pb 6p": {"electrons_per_atom": 0.9, "centre_eV": -3.2, "lower_mark_eV": -4.4, "upper_mark_eV": -1.6}, "Zr 4d": {"electrons_per_atom": 1.8, "centre_eV": -3.41, "lower_mark_eV": -5.5, "upper_mark_eV": -1.7}, "O 2p": {"electrons_per_atom": 4.9, "centre_eV": -2.28, "lower_mark_eV": -4.2, "upper_mark_eV": -0.9}}, "shares_within_0.3_eV_of_the_valence_band_top_percent": {"O 2p": 76, "Pb 6s": 20, "Zr 4d": 1, "Pb 6p": 1, "the rest": 2}, "shares_within_0.3_eV_of_the_conduction_band_bottom_percent": {"Pb 6p": 75, "O 2p": 6, "Zr 4d": 3, "the rest": 14}, "shares_of_the_highest_filled_state_percent": {"O 2p": 77, "Pb 6s": 21, "the rest": 1}, "shares_of_the_lowest_empty_state_percent": {"Pb 6p": 78, "O 2p": 4, "Zr 4d": 3, "the rest": 16}}, "ground_state": {"method": "r²SCAN", "program": "our DFT code", "energy_above_hull_meV_per_atom": 56, "magnetic_order": "none"}, "notes_on_the_results": {"notes": ["The remaining notes are on the crystal's structure and ground state.", "Another structure of this formula, a measured one (COD 2003071) in space group Pbam, lies 22 meV per atom below the crystal."]}, "run_times": {"this_property": ["Our DFT code, r²SCAN single point with density of states (10 atoms, 6×6×6 k-mesh, 13×13×13 k-mesh for the density of states): 9 s on 16 vCPUs (AMD EPYC)."]}}